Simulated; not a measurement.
{"material": "Pb(001) on Mo₂B(101) (CuAl₂ structure)", "family": "metal films on borides", "design": {"metal": "Pb(001)", "substrate": "Mo2B(101)"}, "interface": "Pb(001) on Mo₂B(101) (CuAl₂ structure)", "metal_structure": "fcc", "model": "A clean film on a clean face, at 0 K. It is strained to a common cell with at least six of its atoms to a layer, and never to a smaller one or a multiple of that, even where the two lattices match, so it usually meets the face at many different sites. The work of adhesion is the work to part them, or twice the metal's surface energy if that is less. The contact angle follows from it by the Young–Dupré equation.", "method": "r²SCAN+rVV10 with PAW at 450 eV, in the DFT code. The learned potential PET-MAD searched for the face's reconstruction and the film's placing, and DFT relaxed the lowest that it found, with the ceramic's lower half held and the film's outer layers rigid. There is no dipole correction. Each material's crystal and surface energy, and an insulator's band edges, were calculated once beforehand, and aren't among this design's timed runs.", "check_against_measurements": {"summary": "The work of adhesion was compared with published wetting, mostly read at second hand (Samsonov 1973, Passerone 2006 and 2007, and others). Nearly all is of liquid drops, whose works were divided by 0.78, the median ratio of the liquids' measured tensions to the calculated surface energies. On 18 pairs, changes were 1.21 J/m² off, against 1.36 for predicting none. All 18 were calculated to wet fully, though 13 were measured at over 90°, perhaps on oxidised faces. Each value is then twice the metal's surface energy, whatever the substrate. With one disputed pair, Cu on TiB₂, the method is no better than predicting no change. The height is unchecked. Those pairs are all on TiB₂, ZrB₂ and HfB₂, so the other borides are unchecked, as are films of Sb, Bi and compounds.", "properties": {"work of adhesion": {"bar": "missed, with an error in a change of 1.21 J/m² where at most 0.45 was allowed, and 55% of signs right where 80% were needed", "least_change_taken_as_resolved": "1.3 J/m²"}}}, "caution": "Some of these results are doubtful; see the notes after them.", "work_of_adhesion_J_per_m2": 0.93, "work_to_part_J_per_m2": 2.25, "work_to_part_before_sides_relax_J_per_m2": 2.76, "work_to_part_by_PET_MAD_J_per_m2": 1.76, "given_back_as_sides_relax_J_per_m2": {"film": 0.43, "ceramic": 0.08}, "contact_angle_degrees": 0, "metal_surface_energy_J_per_m2": 0.47, "ceramic_surface_energy_mean_of_both_faces_J_per_m2": 3.54, "first_layer_above_highest_ceramic_atom_angstrom": 1.87, "first_layer_to_nearest_ceramic_atom": {"Pb–Mo": {"least_angstrom": 2.83, "mean_angstrom": 2.92, "film_atoms": 8, "film_atoms_near_the_least": 8, "near_means_within_angstrom": 0.35}, "Pb–B": {"least_angstrom": 2.53, "mean_angstrom": 2.94, "film_atoms": 8, "film_atoms_near_the_least": 5, "near_means_within_angstrom": 0.35}}, "in_the_top_angstrom_of_a_cell_of_the_bare_face": "2 Mo and 1 B", "area_angstrom2": 100.7, "film_principal_strains": [0.0396, -0.0133], "angle_as_laid_between_film_shortest_in_plane_bond_and_face_shortest_repeat_degrees": 37.2, "k_mesh": [4, 2, 1], "crystals": ["Mo₂B is indexed in I4/mcm, with a = 5.530 Å, c = 4.740 Å, as DFT relaxed it. It started from the Crystallography Open Database's entry 1511240, which PET-MAD relaxed first."], "structure_relaxed_by_PET_MAD": {"cell_angstrom": [[-5.801, 4.404, 0.0], [-5.46, -13.213, 0.0], [0.0, 0.0, 30.103]], "elements": ["Mo", "Mo", "Mo", "Mo", "Mo", "B", "B", "B", "B", "B", "Mo", "Mo", "Mo", "Mo", "Mo", "Mo", "Mo", "Mo", "Mo", "Mo", "B", "B", "B", "B", "B", "Mo", "Mo", "Mo", "Mo", "Mo", "Mo", "Mo", "Mo", "Mo", "Mo", "B", "B", "B", "B", "B", "Mo", "Mo", "Mo", "Mo", "Mo", "Mo", "Mo", "Mo", "Mo", "Mo", "B", "B", "B", "B", "B", "Mo", "Mo", "Mo", "Mo", "Mo", "Mo", "Mo", "Mo", "Mo", "Mo", "B", "B", "B", "B", "B", "Mo", "Mo", "Mo", "Mo", "Mo", "Mo", "Mo", "Mo", "Mo", "Mo", "B", "B", "B", "B", "B", "Mo", "Mo", "Mo", "Mo", "Mo", "Pb", "Pb", "Pb", "Pb", "Pb", "Pb", "Pb", "Pb", "Pb", "Pb", "Pb", "Pb", "Pb", "Pb", "Pb", "Pb", "Pb", "Pb", "Pb", "Pb", "Pb", "Pb", "Pb", "Pb", "Pb", "Pb", "Pb", "Pb", "Pb", "Pb", "Pb", "Pb"], "positions_angstrom": [[-6.365, -4.291, 5.5], [-1.792, -4.291, 5.5], [-3.021, 0.114, 5.5], [-9.709, -8.695, 5.5], [-5.136, -8.695, 5.5], [-5.353, -6.369, 5.777], [-6.581, -1.965, 5.777], [-2.009, -1.965, 5.777], [-3.237, 2.44, 5.777], [-9.925, -6.369, 5.777], [-2.966, -6.995, 5.97], [-4.194, -2.59, 5.97], [-5.422, 1.814, 5.97], [-6.31, -11.399, 5.97], [-7.538, -6.995, 5.97], [-4.111, -4.936, 7.101], [-5.339, -0.532, 7.101], [-0.766, -0.532, 7.101], [-7.455, -9.341, 7.101], [-8.683, -4.936, 7.101], [-6.345, -5.609, 7.365], [-7.573, -1.204, 7.365], [-3.001, -1.204, 7.365], [-4.229, 3.2, 7.365], [-5.117, -10.013, 7.365], [-5.263, -7.624, 7.744], [-6.491, -3.22, 7.744], [-1.918, -3.22, 7.744], [-3.147, 1.185, 7.744], [-9.835, -7.624, 7.744], [-2.985, -6.959, 8.937], [-4.213, -2.554, 8.937], [-5.441, 1.85, 8.937], [-6.329, -11.363, 8.937], [-7.557, -6.959, 8.937], [-7.643, -4.612, 9.232], [-3.071, -4.612, 9.232], [-4.299, -0.208, 9.232], [-5.528, 4.197, 9.232], [-6.415, -9.016, 9.232], [-5.357, -5.171, 9.521], [-6.585, -0.766, 9.521], [-2.013, -0.766, 9.521], [-8.701, -9.575, 9.521], [-4.129, -9.575, 9.521], [-5.318, -7.514, 10.778], [-6.546, -3.112, 10.77], [-1.973, -3.111, 10.766], [-3.201, 1.3, 10.766], [-9.89, -7.51, 10.774], [-8.787, -3.723, 10.956], [-4.216, -3.725, 10.952], [-5.447, 0.68, 10.948], [-0.872, 0.684, 10.941], [-7.556, -8.124, 10.952], [-3.134, -5.767, 11.353], [-4.363, -1.359, 11.342], [-5.588, 3.049, 11.344], [-6.482, -10.163, 11.355], [-7.716, -5.763, 11.36], [-5.453, -5.028, 12.52], [-6.678, -0.622, 12.532], [-2.111, -0.615, 12.508], [-8.796, -9.412, 12.521], [-4.23, -9.417, 12.528], [-4.383, -7.044, 12.992], [-5.609, -2.654, 12.961], [-6.84, 1.752, 12.967], [-7.731, -11.442, 12.986], [-8.963, -7.046, 12.999], [-6.643, -7.739, 13.152], [-7.848, -3.33, 13.141], [-3.265, -3.344, 13.116], [-4.514, 1.083, 13.112], [-5.424, -12.134, 13.12], [-3.161, -5.647, 14.413], [-4.396, -1.251, 14.348], [-5.645, 3.172, 14.354], [-6.523, -10.05, 14.419], [-7.758, -5.648, 14.415], [-5.389, -6.298, 14.407], [-6.585, -1.9, 14.437], [-2.011, -1.894, 14.393], [-8.751, -10.708, 14.371], [-9.986, -6.306, 14.369], [-4.32, -8.336, 14.897], [-5.508, -3.971, 14.851], [-6.74, 0.456, 14.879], [-2.241, 0.462, 14.885], [-9.047, -8.37, 14.919], [-7.659, -3.274, 16.556], [-9.802, -6.094, 16.92], [-11.434, -8.922, 17.0], [-14.501, -11.786, 16.467], [-10.279, -1.456, 17.16], [-12.527, -3.388, 16.506], [-8.179, -10.628, 16.97], [-10.009, -13.137, 16.879], [-5.447, -3.665, 19.578], [-7.431, -6.668, 19.524], [-9.583, -9.323, 19.688], [-12.222, -11.816, 18.652], [-8.001, -1.531, 19.568], [-10.289, -4.248, 19.708], [-12.298, -7.082, 19.656], [-14.67, -9.737, 19.624], [-7.801, -3.997, 22.126], [-9.891, -6.75, 22.126], [-11.981, -9.503, 22.126], [-14.072, -12.255, 22.126], [-10.702, -1.795, 22.126], [-12.792, -4.548, 22.126], [-9.081, -11.705, 22.126], [-11.171, -14.458, 22.126], [-5.306, -3.722, 24.603], [-7.396, -6.474, 24.603], [-9.486, -9.227, 24.603], [-11.576, -11.98, 24.603], [-8.206, -1.52, 24.603], [-10.296, -4.272, 24.603], [-12.386, -7.025, 24.603], [-14.477, -9.778, 24.603]]}, "structure_relaxed_by_DFT": {"cell_angstrom": [[-5.801, 4.404, 0.0], [-5.46, -13.213, 0.0], [0.0, 0.0, 30.103]], "elements": ["Mo", "Mo", "Mo", "Mo", "Mo", "B", "B", "B", "B", "B", "Mo", "Mo", "Mo", "Mo", "Mo", "Mo", "Mo", "Mo", "Mo", "Mo", "B", "B", "B", "B", "B", "Mo", "Mo", "Mo", "Mo", "Mo", "Mo", "Mo", "Mo", "Mo", "Mo", "B", "B", "B", "B", "B", "Mo", "Mo", "Mo", "Mo", "Mo", "Mo", "Mo", "Mo", "Mo", "Mo", "B", "B", "B", "B", "B", "Mo", "Mo", "Mo", "Mo", "Mo", "Mo", "Mo", "Mo", "Mo", "Mo", "B", "B", "B", "B", "B", "Mo", "Mo", "Mo", "Mo", "Mo", "Mo", "Mo", "Mo", "Mo", "Mo", "B", "B", "B", "B", "B", "Mo", "Mo", "Mo", "Mo", "Mo", "Pb", "Pb", "Pb", "Pb", "Pb", "Pb", "Pb", "Pb", "Pb", "Pb", "Pb", "Pb", "Pb", "Pb", "Pb", "Pb", "Pb", "Pb", "Pb", "Pb", "Pb", "Pb", "Pb", "Pb", "Pb", "Pb", "Pb", "Pb", "Pb", "Pb", "Pb", "Pb"], "positions_angstrom": [[-6.365, -4.291, 5.5], [-1.792, -4.291, 5.5], [-3.021, 0.114, 5.5], [-9.709, -8.695, 5.5], [-5.136, -8.695, 5.5], [-5.353, -6.369, 5.777], [-6.581, -1.965, 5.777], [-2.009, -1.965, 5.777], [-3.237, 2.44, 5.777], [-9.925, -6.369, 5.777], [-2.966, -6.995, 5.97], [-4.194, -2.59, 5.97], [-5.422, 1.814, 5.97], [-6.31, -11.399, 5.97], [-7.538, -6.995, 5.97], [-4.111, -4.936, 7.101], [-5.339, -0.532, 7.101], [-0.766, -0.532, 7.101], [-7.455, -9.341, 7.101], [-8.683, -4.936, 7.101], [-6.345, -5.609, 7.365], [-7.573, -1.204, 7.365], [-3.001, -1.204, 7.365], [-4.229, 3.2, 7.365], [-5.117, -10.013, 7.365], [-5.263, -7.624, 7.744], [-6.491, -3.22, 7.744], [-1.918, -3.22, 7.744], [-3.147, 1.185, 7.744], [-9.835, -7.624, 7.744], [-2.985, -6.959, 8.937], [-4.213, -2.554, 8.937], [-5.441, 1.85, 8.937], [-6.329, -11.363, 8.937], [-7.557, -6.959, 8.937], [-7.643, -4.612, 9.232], [-3.071, -4.612, 9.232], [-4.299, -0.208, 9.232], [-5.528, 4.197, 9.232], [-6.415, -9.016, 9.232], [-5.357, -5.171, 9.521], [-6.585, -0.766, 9.521], [-2.013, -0.766, 9.521], [-8.701, -9.575, 9.521], [-4.129, -9.575, 9.521], [-5.31, -7.532, 10.788], [-6.537, -3.127, 10.78], [-1.963, -3.125, 10.768], [-3.194, 1.282, 10.774], [-9.882, -7.528, 10.785], [-8.77, -3.738, 10.945], [-4.199, -3.737, 10.938], [-5.429, 0.666, 10.939], [-0.854, 0.668, 10.932], [-7.538, -8.14, 10.94], [-3.138, -5.78, 11.34], [-4.369, -1.376, 11.332], [-5.595, 3.027, 11.331], [-6.486, -10.184, 11.35], [-7.718, -5.776, 11.351], [-5.433, -5.084, 12.506], [-6.659, -0.677, 12.51], [-2.091, -0.673, 12.49], [-8.776, -9.466, 12.511], [-4.208, -9.475, 12.516], [-4.37, -7.089, 12.969], [-5.608, -2.692, 12.951], [-6.837, 1.706, 12.943], [-7.725, -11.496, 12.974], [-8.944, -7.091, 12.981], [-6.624, -7.776, 13.154], [-7.844, -3.362, 13.14], [-3.268, -3.378, 13.107], [-4.504, 1.053, 13.112], [-5.408, -12.174, 13.123], [-3.142, -5.678, 14.379], [-4.378, -1.278, 14.311], [-5.632, 3.125, 14.33], [-6.494, -10.088, 14.38], [-7.717, -5.674, 14.38], [-5.365, -6.318, 14.417], [-6.578, -1.922, 14.448], [-2.003, -1.921, 14.393], [-8.74, -10.73, 14.376], [-9.955, -6.337, 14.375], [-4.341, -8.379, 14.87], [-5.519, -3.99, 14.829], [-6.764, 0.421, 14.841], [-2.263, 0.395, 14.86], [-9.035, -8.407, 14.883], [-7.718, -3.327, 16.51], [-9.825, -6.138, 16.892], [-11.445, -8.963, 16.959], [-14.496, -11.837, 16.426], [-10.35, -1.455, 17.098], [-12.554, -3.436, 16.467], [-8.15, -10.696, 16.901], [-10.107, -13.098, 16.807], [-5.392, -3.559, 19.47], [-7.445, -6.515, 19.527], [-9.585, -9.262, 19.611], [-12.227, -11.791, 18.698], [-8.07, -1.5, 19.515], [-10.327, -4.222, 19.616], [-12.325, -7.065, 19.62], [-14.644, -9.62, 19.541], [-7.791, -3.982, 21.912], [-9.881, -6.734, 21.912], [-11.971, -9.487, 21.912], [-14.061, -12.24, 21.912], [-10.691, -1.779, 21.912], [-12.782, -4.532, 21.912], [-9.071, -11.689, 21.912], [-11.161, -14.442, 21.912], [-5.296, -3.706, 24.389], [-7.386, -6.459, 24.389], [-9.476, -9.212, 24.389], [-11.566, -11.964, 24.389], [-8.196, -1.504, 24.389], [-10.286, -4.257, 24.389], [-12.376, -7.01, 24.389], [-14.466, -9.762, 24.389]]}, "work_of_adhesion_is_capped": "The calculated work to part is larger than the metal's own work of cohesion, so the work of adhesion is the latter. The work to part is the interface's, and a margin of under about 0.1 J/m² doesn't settle which would break first.", "notes_on_the_results": {"warnings": ["The first layer's atoms have moved sideways against one another by 0.6 Å in rms, so that layer has turned or rearranged under the rest of the film, and the results are for that structure. In PET-MAD this placing takes 1.76 J/m² to part, against a median of 1.75 for all 16."]}, "run_times": ["search of a film's placings with PET-MAD (122 atoms): 128 s on 16 vCPUs (AMD EPYC).", "r²SCAN+rVV10 relaxation of a slab, 5 runs (32 to 122 atoms): 53 to 502 s each on 16 vCPUs (AMD EPYC, Intel Xeon)."]}